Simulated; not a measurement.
{"material": "amorphous SiO₂/largely crystalline HfO₂ with an oxide layer of 75% Mg and 25% V", "family": "dipole layers between amorphous silica and largely crystalline hafnia", "design": {"dopant": "V", "codopant": "Mg", "share": 75}, "added_cations_1e14_per_cm2": {"Mg": 5.44, "V": 1.81}, "method": "Learned potentials made this structure. NEP89 quenched the two films, and PET-MAD relaxed them, and then, with every mass set to 25 u, melted the middle of the stack at 5000 K, held it at 3200 K for 4.5 ps, cooled it to 1400 K in 9 ps and then to 100 K, and relaxed it. r²SCAN at 500 eV (PAW, Γ point, dipole correction) then relaxed it for up to 12 steps, towards 0.12 eV/Å. Atoms tagged 0 stayed where the potentials put them, and those tagged 2 moved as one body. The undoped stacks' and crystalline oxides' values were calculated beforehand in the DFT code, with the same PAW files. A threshold shift is the vacuum step of a blank, which is the same stack with a layer of HfO₂, less this stack's.", "check_against_measurements": "This method missed its check: for six elements, differences between mean shifts were 0.32 V off, where 0.25 was allowed and predicting no change gives 0.44. That supports a large change's direction, and not its size. The other quantities are unchecked. No measured shift was compared for V.", "limits": "There is no silicon channel, gate metal or fixed charge, and the layer was put at the interface by hand. The potentials have no explicit long-range electrostatics. PET-MAD's energies favour large dipoles more than r²SCAN's do, so it probably exaggerates differences between layers. The slab's free faces can set its gap. The melt's height is fixed by an assumed volume for each oxide, which the added thickness mostly repeats.", "note": "This is one small glass. Its step scatters from glass to glass by 0.6 to 1.2 V, depending on the layer, so only the mean of many is a prediction. A state's shares are as the DFT code divides it among the atoms, and another division would give other shares.", "zero_of_the_shifts": "The blank only adds HfO₂ to HfO₂, which should shift nothing, yet its vacuum step lies 0.26 ± 0.05 V from that of the stack with no layer, for an unknown cause. So the zero of these shifts is unsure by about that much, and those from the blank were mostly more negative than the measured ones.", "threshold_shift_of_all_cells_V": {"mean": -0.298, "standard_error": 0.081, "cells": 127, "mean_from_the_stack_with_no_layer": -0.029}, "r2SCAN": {"vacuum_step_hafnia_less_silica_eV": 1.266, "slab_gap_eV": 2.221, "highest_filled_state_shares": {"O": 0.95, "Si": 0.0, "Hf": 0.04, "Mg": 0.01, "V": 0.0}, "lowest_empty_state_shares": {"O": 0.58, "Si": 0.33, "Hf": 0.0, "Mg": 0.06, "V": 0.02}, "threshold_shift_V": -2.911, "largest_force_left_eV_per_angstrom": 0.208, "dopants": {"Mg": {"effective_coordination_number": 3.95, "oxygen_bond_angstrom": 2.016, "share_of_its_oxygens_on_Si": 0.5, "share_of_its_oxygens_on_Hf": 0.35}, "V": {"effective_coordination_number": 3.75, "oxygen_bond_angstrom": 1.731, "share_of_its_oxygens_on_Si": 0.22, "share_of_its_oxygens_on_Hf": 0.33}}, "Si_O_Si_bridges": 42, "oxygens_on_one_Si": 11, "O_O_bonds": 0}, "structure_from_the_learned_potentials": {"cell_angstrom": [10.5, 10.5, 29.0], "elements": "O O O O O O Si Si Si O O O Si O Si Si Si Si O O O O O Si O O O Si O O Si O O O Si O O O Si O O Si O O O O O Si Si O Si O O O O O Si O O Si O Si O Si Si Si O O Si O O O O Hf Hf O Hf Hf O O Hf O O O Hf O O O O O O O Hf O Hf O O O O O Hf Hf O O O Hf Hf Hf O Hf O Hf O O O Hf O Hf O O O O O Hf O O O O O Hf O O Hf O Hf O O O Hf O O Hf Hf O O Mg O O O Mg O Mg Mg Mg O V O O O O O V Mg", "tags": "1100110000001101000110000111010110110110110000010000101110000101010101111222211212222121212221212122212221121111211212122121111222121111111122121111111111111111111", "positions_angstrom": [[9.948, 6.374, 12.882], [8.63, 4.378, 11.878], [2.245, 6.961, 6.115], [9.739, 0.756, 5.329], [1.896, 1.191, 11.276], [8.16, 9.702, 10.283], [4.377, 3.445, 6.897], [8.325, 4.834, 6.677], [2.793, 5.748, 7.044], [3.972, 4.904, 6.264], [1.731, 2.239, 8.967], [9.006, 8.667, 5.656], [5.676, 0.056, 12.438], [4.27, 6.635, 13.329], [6.05, 4.673, 8.905], [8.411, 0.305, 11.409], [5.438, 9.182, 6.733], [8.047, 7.608, 6.454], [8.058, 1.578, 7.099], [3.485, 0.418, 9.214], [3.726, 7.849, 10.714], [2.16, 9.079, 7.866], [0.265, 2.458, 6.905], [9.608, 6.411, 8.688], [4.755, 3.789, 8.457], [7.01, 3.982, 9.934], [0.863, 6.802, 15.122], [0.947, 0.47, 12.374], [3.973, 8.956, 6.058], [7.444, 6.902, 11.967], [6.451, 1.424, 6.977], [8.245, 1.888, 10.942], [3.994, 3.915, 13.293], [10.213, 9.863, 7.536], [8.782, 5.983, 11.869], [5.9, 3.037, 14.849], [1.187, 9.284, 5.458], [5.64, 6.203, 9.501], [5.23, 2.882, 13.408], [9.506, 5.06, 7.79], [9.2, 6.383, 10.249], [0.518, 5.716, 13.97], [5.422, 9.258, 8.376], [1.712, 4.614, 7.515], [3.032, 2.526, 6.783], [6.487, 8.022, 6.327], [5.645, 2.652, 6.265], [4.229, 6.991, 9.562], [9.346, 2.083, 6.239], [3.34, 6.514, 8.356], [2.411, 8.58, 6.33], [6.914, 4.845, 7.524], [7.297, 0.156, 12.619], [8.411, 7.38, 8.062], [0.958, 10.008, 9.705], [9.926, 0.159, 11.959], [2.004, 0.816, 9.73], [0.404, 7.352, 8.459], [8.251, 6.157, 5.74], [1.647, 2.975, 7.538], [6.047, 0.08, 6.173], [3.393, 5.352, 13.819], [5.942, 1.275, 8.51], [7.569, 3.296, 11.3], [10.173, 9.781, 5.915], [5.062, 0.151, 9.284], [8.738, 3.546, 5.755], [5.473, 0.035, 10.8], [0.667, 8.96, 8.48], [6.309, 3.273, 12.265], [5.097, 9.17, 12.969], [4.87, 1.32, 13.074], [2.815, 1.46, 19.055], [2.107, 4.34, 22.139], [9.104, 4.334, 22.145], [0.355, 0.199, 21.848], [0.36, 6.924, 23.24], [7.344, 8.048, 19.498], [5.661, 4.172, 20.032], [7.358, 5.45, 21.86], [5.66, 10.409, 18.054], [7.358, 0.2, 21.854], [5.61, 5.78, 23.671], [0.34, 2.921, 21.656], [3.856, 1.671, 23.24], [0.539, 0.069, 18.155], [2.105, 0.531, 23.657], [7.105, 8.057, 15.008], [5.604, 2.968, 23.625], [3.916, 9.327, 17.966], [2.115, 8.224, 23.604], [3.874, 8.173, 21.652], [0.352, 1.672, 23.239], [1.233, 7.928, 17.444], [3.865, 6.926, 23.24], [7.131, 3.789, 17.736], [9.111, 8.221, 23.617], [4.443, 3.817, 17.731], [2.111, 5.784, 23.663], [2.099, 2.971, 23.606], [5.611, 9.586, 22.136], [9.186, 0.619, 17.357], [9.107, 0.526, 23.665], [3.86, 0.2, 21.845], [5.615, 8.222, 23.615], [7.468, 2.848, 19.541], [3.888, 8.068, 19.51], [5.61, 4.335, 22.148], [10.44, 4.38, 14.657], [2.475, 0.238, 17.586], [0.682, 4.842, 17.465], [5.785, 2.552, 16.731], [5.602, 0.526, 23.663], [8.6, 1.361, 19.065], [0.073, 6.692, 19.451], [7.354, 1.672, 23.247], [7.072, 0.88, 16.891], [9.106, 9.585, 22.138], [5.704, 1.738, 19.122], [9.113, 5.778, 23.669], [3.864, 2.922, 21.659], [1.754, 1.274, 15.968], [3.862, 5.448, 21.855], [2.061, 6.218, 16.854], [5.548, 6.911, 19.826], [6.576, 8.628, 17.652], [5.655, 9.441, 19.945], [9.098, 2.969, 23.623], [7.352, 2.919, 21.662], [2.109, 9.59, 22.132], [8.984, 9.172, 20.082], [0.357, 5.447, 21.854], [5.679, 5.488, 18.375], [2.123, 9.082, 19.959], [0.354, 4.838, 19.449], [9.055, 4.149, 19.976], [9.582, 2.368, 16.446], [9.123, 8.914, 17.57], [3.877, 2.984, 19.514], [2.228, 4.237, 19.987], [0.354, 8.171, 21.654], [7.363, 6.926, 23.247], [0.232, 8.668, 19.145], [7.364, 8.17, 21.657], [4.423, 1.058, 16.871], [6.076, 7.513, 13.444], [7.566, 6.38, 18.486], [8.779, 6.381, 16.157], [0.939, 1.415, 13.663], [7.607, 7.931, 10.235], [3.588, 6.458, 18.241], [9.341, 4.426, 16.413], [3.336, 8.338, 12.694], [0.5, 2.588, 15.132], [6.006, 6.146, 16.414], [7.294, 7.259, 16.468], [10.425, 9.843, 15.341], [3.161, 5.351, 15.415], [1.902, 5.49, 13.11], [2.597, 9.424, 15.545], [1.758, 9.668, 12.997], [1.446, 10.376, 14.864], [10.143, 8.005, 16.14]]}, "structure_after_r2SCAN": {"cell_angstrom": [10.5, 10.5, 29.0], "elements": "O O O O O O Si Si Si O O O Si O Si Si Si Si O O O O O Si O O O Si O O Si O O O Si O O O Si O O Si O O O O O Si Si O Si O O O O O Si O O Si O Si O Si Si Si O O Si O O O O Hf Hf O Hf Hf O O Hf O O O Hf O O O O O O O Hf O Hf O O O O O Hf Hf O O O Hf Hf Hf O Hf O Hf O O O Hf O Hf O O O O O Hf O O O O O Hf O O Hf O Hf O O O Hf O O Hf Hf O O Mg O O O Mg O Mg Mg Mg O V O O O O O V Mg", "tags": "1100110000001101000110000111010110110110110000010000101110000101010101111222211212222121212221212122212221121111211212122121111222121111111122121111111111111111111", "positions_angstrom": [[10.262, 5.798, 12.926], [8.86, 4.072, 11.611], [2.245, 6.961, 6.115], [9.739, 0.756, 5.329], [1.986, 1.254, 11.29], [8.611, 9.495, 10.3], [4.377, 3.445, 6.897], [8.325, 4.834, 6.677], [2.793, 5.748, 7.044], [3.972, 4.904, 6.264], [1.731, 2.239, 8.967], [9.006, 8.667, 5.656], [5.936, -0.256, 12.372], [4.508, 6.247, 13.382], [6.05, 4.673, 8.905], [8.672, 0.211, 11.341], [5.438, 9.182, 6.733], [8.047, 7.608, 6.454], [8.058, 1.578, 7.099], [3.536, 0.428, 9.277], [3.673, 7.68, 10.813], [2.16, 9.079, 7.866], [0.265, 2.458, 6.905], [9.608, 6.411, 8.688], [4.755, 3.789, 8.457], [6.934, 3.88, 9.945], [1.111, 6.104, 15.257], [1.181, 0.364, 12.39], [3.973, 8.956, 6.058], [7.743, 6.549, 12.176], [6.451, 1.424, 6.977], [8.296, 1.675, 10.667], [4.37, 3.535, 13.475], [10.213, 9.863, 7.536], [9.059, 5.64, 11.891], [6.302, 2.425, 14.913], [1.187, 9.284, 5.458], [5.62, 6.144, 9.536], [5.573, 2.47, 13.495], [9.506, 5.06, 7.79], [9.333, 6.303, 10.283], [0.792, 5.074, 14.051], [5.422, 9.258, 8.376], [1.712, 4.614, 7.515], [3.032, 2.526, 6.783], [6.487, 8.022, 6.327], [5.645, 2.652, 6.265], [4.186, 6.871, 9.641], [9.346, 2.083, 6.239], [3.34, 6.514, 8.356], [2.411, 8.58, 6.33], [6.914, 4.845, 7.524], [7.543, -0.045, 12.51], [8.411, 7.38, 8.062], [0.989, 10.041, 9.684], [10.109, 0.331, 12.042], [2.041, 0.833, 9.758], [0.404, 7.352, 8.459], [8.251, 6.157, 5.74], [1.647, 2.975, 7.538], [6.047, 0.08, 6.173], [3.691, 4.957, 13.953], [5.942, 1.275, 8.51], [7.673, 3.072, 11.163], [10.173, 9.781, 5.915], [5.104, 0.118, 9.293], [8.738, 3.546, 5.755], [5.658, -0.151, 10.746], [0.667, 8.96, 8.48], [6.621, 2.931, 12.335], [5.513, 8.759, 12.783], [5.11, 0.948, 13.073], [3.351, 0.617, 19.121], [2.547, 3.567, 22.173], [9.544, 3.561, 22.18], [0.796, -0.574, 21.882], [0.801, 6.15, 23.275], [7.713, 7.255, 19.592], [6.1, 3.435, 20.059], [7.798, 4.676, 21.895], [6.111, 9.694, 18.118], [7.798, -0.573, 21.889], [6.05, 5.007, 23.706], [0.78, 2.147, 21.691], [4.297, 0.898, 23.274], [0.96, -0.498, 18.366], [2.546, -0.242, 23.692], [7.43, 7.474, 15.082], [6.044, 2.195, 23.659], [4.429, 8.53, 17.961], [2.556, 7.45, 23.638], [4.314, 7.4, 21.686], [0.792, 0.899, 23.274], [1.846, 7.661, 17.291], [4.305, 6.153, 23.274], [7.552, 3.088, 17.744], [9.551, 7.448, 23.652], [4.86, 3.066, 17.773], [2.551, 5.011, 23.698], [2.539, 2.197, 23.641], [6.051, 8.812, 22.17], [9.613, -0.013, 17.505], [9.547, -0.248, 23.699], [4.3, -0.573, 21.88], [6.055, 7.449, 23.649], [7.908, 2.194, 19.589], [4.302, 7.322, 19.554], [6.05, 3.562, 22.182], [10.719, 3.707, 14.678], [2.883, -0.632, 17.719], [1.086, 4.033, 17.438], [6.199, 1.805, 16.775], [6.042, -0.248, 23.697], [8.978, 0.635, 19.214], [1.052, 5.995, 19.145], [7.795, 0.899, 23.282], [7.523, 0.186, 16.954], [9.546, 8.812, 22.172], [6.161, 1.027, 19.147], [9.554, 5.005, 23.703], [4.305, 2.148, 21.693], [2.231, 0.372, 16.049], [4.302, 4.674, 21.89], [2.338, 5.693, 17.022], [5.942, 6.139, 19.856], [7.129, 7.945, 17.722], [6.074, 8.68, 19.989], [9.538, 2.196, 23.657], [7.793, 2.145, 21.696], [2.549, 8.816, 22.166], [9.425, 8.31, 20.08], [0.797, 4.673, 21.889], [6.06, 4.741, 18.388], [2.581, 8.429, 19.927], [0.867, 4.092, 19.432], [9.532, 3.47, 19.988], [10.043, 1.714, 16.589], [9.707, 8.374, 17.527], [4.334, 2.192, 19.561], [2.66, 3.419, 20.001], [0.795, 7.398, 21.689], [7.803, 6.152, 23.281], [0.679, 8.034, 19.116], [7.804, 7.397, 21.691], [4.869, 0.295, 16.907], [6.29, 7.093, 13.575], [7.982, 5.639, 18.521], [9.133, 5.768, 16.189], [1.402, 1.013, 13.836], [7.854, 7.853, 10.726], [3.96, 5.74, 18.298], [9.652, 3.758, 16.481], [3.581, 8.057, 12.833], [1.059, 2.035, 15.441], [6.355, 5.485, 16.454], [7.644, 6.591, 16.498], [10.891, 9.129, 15.049], [3.49, 4.964, 15.556], [2.203, 4.924, 13.231], [3.086, 8.631, 14.718], [1.924, 9.44, 12.652], [1.879, 9.769, 14.672], [10.536, 7.48, 16.058]]}, "run_times": ["melt and quench of 2 cells with the learned potential PET-MAD, 64 runs (163 atoms): 3,228 to 6,364 s each on 4 vCPUs (AMD EPYC, Intel Xeon).", "r²SCAN relaxation, 128 runs (163 atoms): 107 to 753 s each on 16 vCPUs (AMD EPYC, Intel Xeon).", "HSE06 single point, 4 runs (163 atoms): 547 to 902 s each on 16 vCPUs (AMD EPYC, Intel Xeon)."]}